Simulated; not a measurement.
{"material": "amorphous Al₂Hf₂O₇ on monolayer MoS₂", "family": "amorphous insulators on monolayer channels", "design": {"channel": "MoS2", "host": "Hf", "guest": "Al", "share": 0.5, "nitrogen": 0}, "what": "one cell of amorphous Al₂Hf₂O₇", "formula": "Al20Hf20O70", "method": "Quenched from the melt with the learned potential PET-MAD, which also gave the vibrations, and relaxed with its cell in r²SCAN (our DFT code). The gap with vibrations is from one snapshot, so its difference from the gap at rest is noisy. A gap is at Γ. It passes over one filled level for every 20 anions, and up to as many empty ones that are spread over fewer than ten atoms. The optical permittivity is from r²SCAN in VASP.", "check_against_measurements": {"summary": "This method failed its check, against 20 barriers for holes by photoemission on MoS₂ and WS₂ of one or more layers. A change of insulator was 1.31 eV off (root mean square), where 0.5 was allowed and predicting no change gives 1.28. The values were 1.0 eV off, and the worst, one each of TiO₂ and ZnO, 2.5 eV. Three changes of channel on silica were 0.95 eV off, against 0.57. Six conduction edges by internal photoemission were from 0.4 eV too low to 1.4 eV too high. These figures are from before hydrogen was tethered to the anions in the melt. The channel's gap, which the barrier for electrons subtracts, is unchecked, as are the density, the permittivity and the bonds.", "properties": {}}, "caveats": ["By our own rule, a cell is partly crystallised if its cations' strongest Bragg peak is over half a perfect crystal's. Glassy ones have 0.15 to 0.4 of it, and some lie between.", "The hybrid's gaps of these glasses can miss those of real films by about 2 eV either way. Silica's is 9.9 eV against a measured 8.9 (Afanas'ev and Stesmans, 2000)."], "quench_ps": 14.1, "partly_crystallised": false, "density_g_cm3": 6.35, "optical_permittivity_zz": 3.397, "gap_ev": {"r2scan": 4.904, "hse06": 5.975, "dielectric_dependent_pbe0": 7.151, "dielectric_dependent_pbe0_with_vibrations": 6.899}, "cations": {"Al": {"anions_around": 4.55, "median_bond_angstrom": 1.807}, "Hf": {"anions_around": 6.3, "median_bond_angstrom": 2.112}}, "largest_force_left_ev_angstrom": 0.035, "structure_from_learned_potential": {"lattice_angstrom": [[11.104, 0.0, 0.0], [0.0, 11.104, 0.0], [0.0, 0.0, 11.104]], "sites_fractional": [["Al", 0.8036, 0.0852, 0.2754], ["O", 0.5436, 0.5165, 0.6985], ["O", 0.5083, 0.0862, 0.8491], ["Al", 0.7597, 0.2587, 0.68], ["O", 0.274, 0.4032, 0.3376], ["O", 0.5538, 0.6606, 0.4867], ["O", 0.6105, 0.8568, 0.0518], ["Hf", 0.3817, 0.7162, 0.4901], ["O", 0.6642, 0.7559, 0.2496], ["O", 0.1622, 0.3473, 0.5446], ["O", 0.4735, 0.36, 0.8904], ["O", 0.0439, 0.3158, 0.2139], ["O", 0.7717, 0.0911, 0.4333], ["O", 0.5077, 0.265, 0.3025], ["Hf", 0.2378, 0.9354, 0.6147], ["Al", 0.8737, 0.0213, 0.9708], ["Hf", 0.1618, 0.4994, 0.4354], ["O", 0.6373, 0.7748, 0.7853], ["Al", 0.3905, 0.3559, 0.2422], ["Hf", 0.34, 0.2788, 0.0049], ["O", 0.3737, 0.0288, 0.6833], ["Al", 0.6924, 0.7278, 0.0981], ["Al", 0.5153, 0.113, 0.6817], ["O", 0.7939, 0.2704, 0.8325], ["Hf", 0.2039, 0.6062, 0.7093], ["O", 0.1123, 0.8339, 0.2219], ["O", 0.7337, 0.5424, 0.3882], ["O", 0.0525, 0.5621, 0.6254], ["O", 0.5281, 0.3781, 0.4982], ["Hf", 0.987, 0.7351, 0.9563], ["Hf", 0.5587, 0.9089, 0.2338], ["O", 0.1871, 0.6959, 0.8683], ["O", 0.2983, 0.4749, 0.7631], ["O", 0.7963, 0.4024, 0.6124], ["Al", 0.9467, 0.2653, 0.8597], ["Al", 0.785, 0.5205, 0.0054], ["O", 0.5235, 0.2094, 0.0653], ["Hf", 0.9837, 0.3116, 0.5615], ["O", 0.6022, 0.8929, 0.4121], ["O", 0.609, 0.2435, 0.7161], ["O", 0.9381, 0.7167, 0.7784], ["Hf", 0.6279, 0.2341, 0.911], ["Al", 0.9082, 0.2609, 0.1446], ["O", 0.9807, 0.906, 0.0321], ["O", 0.5422, 0.1152, 0.5201], ["Al", 0.4673, 0.237, 0.4578], ["Al", 0.1765, 0.6882, 0.2029], ["Hf", 0.3466, 0.7222, 0.949], ["Hf", 0.8105, 0.8267, 0.7044], ["O", 0.9587, 0.312, 0.0055], ["Al", 0.0163, 0.9627, 0.1842], ["O", 0.2666, 0.7164, 0.3481], ["O", 0.2804, 0.1416, 0.9189], ["Hf", 0.8965, 0.5441, 0.3094], ["Hf", 0.7253, 0.7397, 0.4245], ["Al", 0.2516, 0.2241, 0.5935], ["O", 0.7709, 0.2456, 0.2263], ["Hf", 0.2393, 0.9135, 0.325], ["O", 0.8869, 0.7124, 0.3493], ["O", 0.389, 0.2636, 0.6595], ["O", 0.0845, 0.6435, 0.0735], ["O", 0.4135, 0.883, 0.9022], ["O", 0.7414, 0.5506, 0.8444], ["O", 0.4844, 0.6071, 0.9131], ["O", 0.4316, 0.4366, 0.118], ["O", 0.8328, 0.6964, 0.036], ["O", 0.1407, 0.1249, 0.6512], ["O", 0.31, 0.7061, 0.1139], ["O", 0.9676, 0.946, 0.6697], ["O", 0.6468, 0.9922, 0.6805], ["O", 0.9766, 0.1083, 0.8728], ["O", 0.6532, 0.0569, 0.2215], ["Hf", 0.6162, 0.9367, 0.8821], ["O", 0.0935, 0.5618, 0.2737], ["O", 0.6787, 0.3846, 0.0047], ["Hf", 0.8959, 0.5381, 0.7354], ["Hf", 0.9415, 0.0235, 0.4962], ["O", 0.9931, 0.3608, 0.7419], ["O", 0.6444, 0.584, 0.0732], ["O", 0.9081, 0.0956, 0.1261], ["O", 0.3526, 0.8951, 0.4749], ["O", 0.023, 0.1816, 0.4309], ["O", 0.7975, 0.8829, 0.5279], ["O", 0.1429, 0.0559, 0.241], ["O", 0.8089, 0.9067, 0.8694], ["O", 0.2049, 0.3974, 1.0], ["O", 0.9163, 0.9734, 0.3117], ["O", 0.7753, 0.6533, 0.6145], ["Al", 0.4338, 0.3994, 0.7367], ["Al", 0.6122, 0.2116, 0.195], ["O", 0.1213, 0.9475, 0.4719], ["O", 0.2976, 0.2402, 0.1788], ["O", 0.2917, 0.762, 0.6499], ["O", 0.8775, 0.1718, 0.6178], ["Al", 0.5398, 0.4787, 0.0133], ["O", 0.1888, 0.9475, 0.7975], ["Al", 0.6612, 0.0037, 0.5138], ["Al", 0.3403, 0.0171, 0.8457], ["Hf", 0.1677, 0.219, 0.3087], ["Al", 0.6046, 0.6212, 0.8032], ["O", 0.3888, 0.9414, 0.232], ["O", 0.307, 0.184, 0.4452], ["O", 0.9774, 0.4404, 0.4341], ["O", 0.7184, 0.0804, 0.9633], ["Al", 0.0621, 0.037, 0.763], ["O", 0.8729, 0.4779, 0.1428], ["O", 0.9545, 0.5304, 0.9195], ["Hf", 0.6417, 0.4987, 0.5398], ["Hf", 0.0587, 0.4598, 0.0682], ["O", 0.2904, 0.5682, 0.5392]]}, "structure_after_r2scan": {"lattice_angstrom": [[10.794, 0.019, 0.019], [0.019, 11.18, 0.04], [0.019, 0.04, 11.332]], "sites_fractional": [["Al", 0.8024, 0.0849, 0.2789], ["O", 0.5475, 0.511, 0.6999], ["O", 0.5049, 0.0867, 0.849], ["Al", 0.7588, 0.2589, 0.683], ["O", 0.274, 0.3996, 0.3406], ["O", 0.5581, 0.6627, 0.4916], ["O", 0.6088, 0.8559, 0.0497], ["Hf", 0.3855, 0.7277, 0.4889], ["O", 0.6655, 0.7552, 0.2456], ["O", 0.164, 0.346, 0.5485], ["O", 0.4696, 0.3573, 0.8926], ["O", 0.0443, 0.3181, 0.2108], ["O", 0.7662, 0.0865, 0.4327], ["O", 0.5099, 0.2662, 0.3002], ["Hf", 0.2318, 0.9371, 0.615], ["Al", 0.8761, 0.0174, 0.9696], ["Hf", 0.1636, 0.4967, 0.4423], ["O", 0.6372, 0.7717, 0.787], ["Al", 0.3887, 0.3568, 0.2405], ["Hf", 0.3385, 0.2692, 0.0083], ["O", 0.3676, 0.0322, 0.6846], ["Al", 0.6897, 0.7255, 0.0959], ["Al", 0.5109, 0.1162, 0.6827], ["O", 0.7943, 0.2716, 0.8319], ["Hf", 0.2038, 0.6131, 0.7069], ["O", 0.1167, 0.8381, 0.222], ["O", 0.7373, 0.5453, 0.3924], ["O", 0.0523, 0.5601, 0.6241], ["O", 0.5301, 0.3758, 0.4979], ["Hf", 0.9938, 0.7326, 0.9564], ["Hf", 0.5577, 0.9096, 0.2279], ["O", 0.1875, 0.6947, 0.87], ["O", 0.3, 0.4826, 0.756], ["O", 0.7973, 0.3998, 0.6133], ["Al", 0.9505, 0.2659, 0.8611], ["Al", 0.7842, 0.521, 0.0083], ["O", 0.5228, 0.2066, 0.0649], ["Hf", 0.9816, 0.3099, 0.5622], ["O", 0.5966, 0.8927, 0.4056], ["O", 0.6058, 0.2436, 0.7201], ["O", 0.9441, 0.7143, 0.7805], ["Hf", 0.6279, 0.2329, 0.911], ["Al", 0.9121, 0.2542, 0.141], ["O", 0.9818, 0.902, 0.0334], ["O", 0.5403, 0.1174, 0.5234], ["Al", 0.4711, 0.2372, 0.4519], ["Al", 0.1831, 0.6936, 0.2059], ["Hf", 0.3503, 0.7223, 0.9486], ["Hf", 0.8112, 0.8208, 0.7042], ["O", 0.9546, 0.3124, 0.0046], ["Al", 0.0166, 0.9633, 0.1828], ["O", 0.2863, 0.7321, 0.3405], ["O", 0.2733, 0.1346, 0.9254], ["Hf", 0.9028, 0.5455, 0.3084], ["Hf", 0.7249, 0.7409, 0.4165], ["Al", 0.2525, 0.2212, 0.5946], ["O", 0.774, 0.2428, 0.226], ["Hf", 0.241, 0.9205, 0.3273], ["O", 0.8914, 0.7128, 0.3492], ["O", 0.3851, 0.2624, 0.6689], ["O", 0.0875, 0.6415, 0.0811], ["O", 0.4131, 0.8826, 0.8973], ["O", 0.7431, 0.5468, 0.8498], ["O", 0.4844, 0.6025, 0.9102], ["O", 0.4286, 0.4341, 0.1171], ["O", 0.8317, 0.6942, 0.0295], ["O", 0.1331, 0.1259, 0.6485], ["O", 0.3167, 0.7101, 0.1108], ["O", 0.9672, 0.9441, 0.6656], ["O", 0.6392, 0.9888, 0.6794], ["O", 0.9758, 0.1088, 0.8726], ["O", 0.6527, 0.0567, 0.2187], ["Hf", 0.6149, 0.9362, 0.8788], ["O", 0.1014, 0.5754, 0.2903], ["O", 0.6793, 0.3823, 0.0064], ["Hf", 0.8975, 0.5364, 0.7377], ["Hf", 0.9385, 0.0228, 0.4955], ["O", 0.9956, 0.3571, 0.7418], ["O", 0.64, 0.5823, 0.0754], ["O", 0.9123, 0.0925, 0.1225], ["O", 0.3522, 0.905, 0.4787], ["O", 0.0181, 0.1829, 0.4307], ["O", 0.7915, 0.8771, 0.5294], ["O", 0.1408, 0.0598, 0.2443], ["O", 0.8125, 0.9063, 0.8643], ["O", 0.2065, 0.3926, 0.9932], ["O", 0.915, 0.9731, 0.3106], ["O", 0.7769, 0.6453, 0.6273], ["Al", 0.4337, 0.3963, 0.7405], ["Al", 0.6124, 0.2111, 0.192], ["O", 0.1172, 0.9493, 0.4707], ["O", 0.2955, 0.2406, 0.1807], ["O", 0.2912, 0.7675, 0.6485], ["O", 0.8729, 0.1691, 0.6175], ["Al", 0.5372, 0.4763, 0.0126], ["O", 0.183, 0.948, 0.7963], ["Al", 0.6537, 0.9987, 0.5145], ["Al", 0.3345, 0.0166, 0.8447], ["Hf", 0.1649, 0.2212, 0.3111], ["Al", 0.6068, 0.6176, 0.8012], ["O", 0.3886, 0.9574, 0.2308], ["O", 0.3073, 0.1848, 0.4475], ["O", 0.9772, 0.4364, 0.433], ["O", 0.7185, 0.0773, 0.9615], ["Al", 0.0548, 0.0383, 0.7599], ["O", 0.8753, 0.4857, 0.1433], ["O", 0.9632, 0.5306, 0.9192], ["Hf", 0.6433, 0.4984, 0.5409], ["Hf", 0.0601, 0.4597, 0.062], ["O", 0.2891, 0.581, 0.5349]]}, "run_times": ["r²SCAN and HSE06 on the channel in our DFT code, 2 runs (3 to 12 atoms): 8 to 30 s each on 16 vCPUs (AMD EPYC, Intel Xeon).", "melt, quench and vibrations of the glass with PET-MAD, 6 runs (110 atoms): 1,183 to 3,055 s each on 4 vCPUs (AMD EPYC, Intel Xeon).", "r²SCAN relaxation of the glass in our DFT code, 6 runs (110 atoms): 103 to 421 s each on 16 vCPUs (AMD EPYC, Intel Xeon).", "levels of the glass in our DFT code, once with HSE06 and twice with dielectric-dependent PBE0, 6 runs (110 atoms): 289 to 497 s each on 16 vCPUs (AMD EPYC).", "melt and quench of the film with PET-MAD, 16 runs (133 atoms): 1,150 to 2,644 s each on 4 vCPUs (AMD EPYC, Intel Xeon).", "relaxation of the sheet on the film with PET-MAD and D3, 16 runs (169 atoms): 269 to 745 s each on 4 vCPUs (AMD EPYC, Intel Xeon).", "r²SCAN+rVV10 relaxation of the stack in our DFT code, 16 runs (169 atoms): 70 to 185 s each on 16 vCPUs (AMD EPYC, Intel Xeon)."]}